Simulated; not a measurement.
{"formula": "K3Cr2P3S12", "space_group": "P2_1/c", "property": "relaxed structure and ground state", "method": {"name": "vdW-DF3-opt2", "program": "VASP 6.6.1", "in_general": "The crystal is relaxed with density functional theory in VASP, a plane-wave PAW code, using vdW-DF3-opt2, a nonlocal van der Waals functional, with spin. DFT starts from a learned potential's guess (PET-MAD or PET-OMat) where that lies near the starting structure, and from the starting structure too where the guess goes far. A few collinear magnetic orders are tried wherever a moment survives, and the relaxation keeps the starting symmetry unless such an order lowers it. All this is at 0 K, for perfectly ordered crystals, without zero-point energy, spin–orbit coupling or a Hubbard U. VASP gives the energies, forces and stresses, and our own optimiser moves the atoms and the cell, with the stress corrected for the finite cutoff.", "caveats": ["This functional's exchange is a GGA's, which makes a magnetic insulator's gap far too narrow, or closes it. In our test rev-vdW-DF2 gave NiCl₂ 1.0 eV, where HSE06 gave 4.2."]}, "notes": ["This functional's exchange is a GGA's, which makes a magnetic insulator's gap far too narrow, or closes it. In our test rev-vdW-DF2 gave NiCl₂ 1.0 eV, where HSE06 gave 4.2."], "structure": {"cell": {"a": 9.644, "b": 11.84, "c": 19.296, "beta": 113.68}, "sites": [["K", "4e", 0.1921, 0.1344, 0.1976], ["K", "4e", 0.2857, 0.0819, 0.5492], ["K", "4e", 0.3005, 0.0735, 0.8837], ["Cr", "4e", 0.2359, 0.7243, 0.7884], ["Cr", "4e", 0.2216, 0.7193, 0.6006], ["P", "4e", 0.0327, 0.1768, 0.3538], ["P", "4e", 0.2436, 0.7483, 0.4468], ["P", "4e", 0.4848, 0.62, 0.7435], ["S", "4e", 0.0594, 0.6558, 0.6645], ["S", "4e", 0.0541, 0.6216, 0.0704], ["S", "4e", 0.082, 0.6099, 0.2526], ["S", "4e", 0.1102, 0.6456, 0.8625], ["S", "4e", 0.1154, 0.6313, 0.4754], ["S", "4e", 0.2569, 0.1687, 0.3894], ["S", "4e", 0.2903, 0.1106, 0.714], ["S", "4e", 0.3919, 0.6828, 0.4042], ["S", "4e", 0.3774, 0.5529, 0.6357], ["S", "4e", 0.3696, 0.6784, 0.0493], ["S", "4e", 0.3935, 0.7131, 0.2247], ["S", "4e", 0.3883, 0.5565, 0.8136]], "relaxed_in": "vdW-DF3-opt2", "starting_structure": "a measured one from the Crystallography Open Database", "before_relaxation": {"space_group": "P2_1/c", "cell": {"a": 9.733, "b": 12.061, "c": 19.311, "beta": 112.65}, "sites": [["K", "4e", 0.2, 0.1284, 0.203], ["K", "4e", 0.279, 0.0841, 0.551], ["K", "4e", 0.29, 0.1001, 0.886], ["Cr", "4e", 0.218, 0.7272, 0.781], ["Cr", "4e", 0.2227, 0.7207, 0.6046], ["P", "4e", 0.027, 0.1618, 0.354], ["P", "4e", 0.244, 0.7408, 0.462], ["P", "4e", 0.487, 0.6349, 0.746], ["S", "4e", 0.064, 0.6675, 0.665], ["S", "4e", 0.071, 0.628, 0.067], ["S", "4e", 0.091, 0.607, 0.253], ["S", "4e", 0.103, 0.668, 0.876], ["S", "4e", 0.115, 0.609, 0.474], ["S", "4e", 0.247, 0.1703, 0.387], ["S", "4e", 0.286, 0.123, 0.722], ["S", "4e", 0.358, 0.684, 0.399], ["S", "4e", 0.381, 0.56, 0.64], ["S", "4e", 0.383, 0.679, 0.062], ["S", "4e", 0.395, 0.703, 0.233], ["S", "4e", 0.411, 0.582, 0.832]]}}, "values": {"volume_Å3_per_atom": 25.22, "density_g_per_cm3": 2.3, "formation_energy_eV_per_atom": -0.734, "band_gap_eV": 1.47, "least_direct_gap_eV": 1.49, "magnetic_order": "antiferromagnetic", "net_spin_moment_μB_per_formula_unit": 0.0, "largest_atomic_spin_moment_μB": 2.61}, "measured": ["Measured at an unlisted temperature: a = 9.733 Å, b = 12.061 Å, c = 19.311 Å and β = 112.65° (Coste et al., Journal of Solid State Chemistry 162, 195, 2001; COD 1525826). The relaxed volume is 3.5% smaller. In the measured cell, the relaxed fractional coordinates put the farthest atom 0.46 Å from its measured place. One Cr atom's nearest P in the measured crystal lies at 2.85 Å, and in the relaxed one those two lie 3.08 Å apart. Either the calculation or the measurement may be at fault, since published coordinates are often much less sure than the cell."], "notes_on_the_results": {"notes": ["Relaxed K₃Cr₂P₃S₁₂: space group P2_1/c, 80 atoms in the primitive cell, 25.22 Å³ per atom, 2.30 g/cm³", "Neighbours: K1 has 9 S at 3.14 to 3.78 Å. K2 has 6 S at 3.15 to 3.42 Å [1 more S at 4.00 Å]. K3 has 7 S (6 at 3.09 to 3.36 and 1 at 3.84 Å) [2 more S at 4.14 to 4.18 Å]. Cr1 and Cr2 have 6 S at 2.37 to 2.47 Å [CrS₆ octahedron, angles 82 to 105°]. P1, P2 and P3 have 4 S at 1.99 to 2.14 Å. S1 has 1 P at 2.14 Å, 2 Cr at 2.45 and 2.47 Å and 2 K at 3.36 and 3.63 Å. S2, S3, S9 and S12 have 1 P at 2.06 to 2.07 Å, 1 Cr at 2.39 to 2.40 Å (P–S–Cr 88 to 90°) and 2 K at 3.17 to 3.42 Å. S4 has 1 P at 2.05 Å, 1 Cr at 2.40 Å (P–S–Cr 86°) and 1 K at 3.73 Å. S5 has 1 P at 2.07 Å, 1 Cr at 2.45 Å (P–S–Cr 85°) and 2 K at 3.46 and 3.84 Å. S6 and S7 have 1 P at 1.99 Å and 3 K at 3.09 to 3.52 Å. S8 and S10 have 1 P at 2.05 to 2.07 Å, 1 Cr at 2.37 to 2.40 Å (P–S–Cr 86 to 88°) and 1 K at 3.14 to 3.19 Å. S11 has 1 P at 2.14 Å, 2 Cr at 2.42 and 2.44 Å and 1 K at 3.78 Å. The shortest Cr–Cr distance is 3.57 Å and K–P 3.74 Å.", "DFT ends in this structure both from the starting structure and from a learned potential's guess.", "Formation energy: −0.734 eV per atom, from bcc K (space group Im-3m), antiferromagnetic bcc Cr (space group Im-3m), black P (space group Cmce; measured enthalpies usually start from red P or else from white P, which lies higher) and orthorhombic S₈ (space group Fddd).", "Magnetism: antiferromagnetic, with no net moment. Spins are parallel out to 3.57 Å, and opposed in all of the Cr1–Cr2 pairs at 6.12 Å and in all of the Cr2–Cr2 pairs at 6.85 Å. The moments within atomic spheres, whose radii are about 0.4 of each atom's shortest bond and so grow with it, are Cr1 ±2.61, Cr2 ±2.61, S1 ±0.04, S11 ±0.04 μB. A doubled cell would be over our limit of 80 atoms, so spins that are one cell apart were parallel in every start.", "This is the lowest state found from six collinear starts. On the structure relaxed from parallel spins, rougher runs with fewer k-points give the states these energies in meV per Cr, by the share of pairs that are opposed: this order (none of Cr1–Cr2 at 3.57 Å, all at 6.12 Å and all of Cr2–Cr2 at 6.85 Å), −6.4; none of Cr1–Cr2 at 3.57 Å, all at 6.12 Å and none of Cr2–Cr2 at 6.85 Å, −6.4; all of Cr1–Cr2 at 3.57 Å, all at 6.12 Å and all of Cr2–Cr2 at 6.85 Å, −0.4; parallel, 0. With the full k-points, and relaxed only where that promised a gain, this state lies 6.6 meV per Cr below parallel spins. Relaxing this order promised next to no gain, so its structure is the one to which the parallel start relaxed. The list leaves out further states, from 0.0 up.", "Band gap (vdW-DF3-opt2): 1.47 eV, indirect, from the zone-boundary point k = (0.5, 0, 0) to Γ. The least direct gap is 1.49 eV, at Γ. Here k is in the reciprocal axes of the conventional cell."]}, "run_times": {"this_calculation": ["The learned potential PET-OMat, first guess at the structure, which DFT may not use (80 atoms): 22 s on 4 vCPUs (AMD EPYC).", "VASP, vdW-DF3-opt2 single point, 11 runs (80 atoms): from 9.1 min (4 k-points, light settings) to 62 min (12 k-points, spin-polarised) on 32 vCPUs, summing to 5.9 h.", "The learned potential PET-OMat, finite-difference Hessian to precondition DFT's relaxation, 4 runs (80 atoms): 22 to 36 s each on 4 vCPUs, summing to 1.9 min.", "VASP, vdW-DF3-opt2 relaxation, 4 runs (80 atoms, spin-polarised): from 88 min (4 k-points, 3 steps) to 5.7 h (4 k-points, 14 steps) on 32 vCPUs, summing to 13 h.", "VASP, vdW-DF3-opt2 single point with band energies (80 atoms, 12 k-points, bands at 69 k-points, spin-polarised): 9.9 h on 32 vCPUs (AMD EPYC).", "Together these used 908 vCPU-hours."]}}